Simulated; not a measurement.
{"formula": "La7Ru2Sn2", "space_group": "Imm2", "property": "electric field gradients and quadrupole couplings", "method": {"name": "r²SCAN", "program": "dft", "known_error": "In our tests on 74 crystals, none a known magnet or with a U, 83 quadrupole couplings lay typically 10% from the measured ones, but small ones can be far off, and in four salts with nearly degenerate d orbitals Fe's Mössbauer splittings were mostly 1.6 to 3 times too large."}, "notes": ["The gradients are for atoms at rest. Vzz is the tensor's principal value of largest size. A coupling is the size of eQVzz/h, for the isotope's tabulated quadrupole moment Q (Stone, IAEA, INDC(NDS)-0833, 2021). A site's number counts its element's sites in the structure's order.", "Spin–orbit coupling is left out, which can move the gradients at and beside Sn. In our tests it moved some heavy elements' by next to nothing, and Bi's in Bi₂Se₃ by over half.", "The gradients are those of the magnetic state, whose order, uneven filling of the orbitals or slight distortion can give a site a gradient or an asymmetry that the structure's symmetry forbids. Where it makes a site's atoms differ, the largest is given. An NQR line leaves out the hyperfine field of that order, which would split it."], "caution": "Some of these results are doubtful; see the notes after them.", "structure": {"cell": {"a": 4.507, "b": 14.951, "c": 10.074}, "sites": [["La", "2a", 0, 0, 0], ["La", "4d", 0, 0.1012, 0.4045], ["La", "4d", 0, 0.3292, 0.6495], ["La", "4d", 0, 0.3796, 0.2144], ["Ru", "2a", 0, 0, 0.6634], ["Ru", "2b", 0, 0.5, 0.6986], ["Sn", "4d", 0, 0.2287, 0.937]], "relaxed_in": "r²SCAN", "starting_structure": "a calculated one from the Alexandria database"}, "values": {"sites": {"La1": {"Vzz_1e21_V_per_m2": 9.37, "asymmetry": 0.42, "Vzz_axis": "along a", "isotope": "139La", "quadrupole_coupling_size_MHz": 46.7, "highest_NQR_line_MHz": 9.82}, "La2": {"Vzz_1e21_V_per_m2": 10.7, "asymmetry": 0.75, "Vzz_axis": "at 24° to its shortest bond (to Ru)", "isotope": "139La", "quadrupole_coupling_size_MHz": 53.1, "highest_NQR_line_MHz": 10.7}, "La3": {"Vzz_1e21_V_per_m2": 16.2, "asymmetry": 0.42, "Vzz_axis": "along b (towards a neighbouring Ru)", "isotope": "139La", "quadrupole_coupling_size_MHz": 80.8, "highest_NQR_line_MHz": 17.0}, "La4": {"Vzz_1e21_V_per_m2": 5.74, "asymmetry": 0.03, "Vzz_axis": "at 64° to its shortest bond (to Ru)", "isotope": "139La", "quadrupole_coupling_size_MHz": 28.6, "highest_NQR_line_MHz": 6.13}, "Ru1": {"Vzz_1e21_V_per_m2": -6.3, "asymmetry": 0.65, "isotope": "101Ru", "quadrupole_coupling_size_MHz": 70.0, "highest_NQR_line_MHz": 19.6}, "Ru2": {"Vzz_1e21_V_per_m2": 15.0, "asymmetry": 0.29, "isotope": "101Ru", "quadrupole_coupling_size_MHz": 167, "highest_NQR_line_MHz": 49.3}, "Sn": {"Vzz_1e21_V_per_m2": -6.91, "asymmetry": 0.8}}}, "ground_state": {"method": "r²SCAN", "program": "dft", "energy_above_hull_meV_per_atom": 105, "magnetic_order": "ferromagnetic", "kind_of_order_is_decided_in_this_method": false}, "notes_on_the_results": {"notes": ["At Ru1, Ru2 and Sn, a coarser mesh of k-points may change the gradient by up to a quarter, or by 0.04 × 10²¹ V/m² where it is small.", "The remaining notes are on the crystal's structure and ground state.", "The magnetic order is undecided, since the lowest states are too close to rank with confidence. DFT often gives a metal weak moments that the real one lacks, so this one's may not be real."]}, "run_times": {"this_property": ["r²SCAN single point with electric field gradients, 2 runs (11 atoms, spin-polarised): 1.8 min (288 k-points) and 3.7 min (675 k-points) on 16 vCPUs (Intel Xeon)."]}}